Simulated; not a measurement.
{"formula": "MgRh3C", "space_group": "Pm-3m", "property": "electric field gradients and quadrupole couplings", "method": {"name": "r²SCAN", "program": "dft", "known_error": "In our tests on 74 crystals, 83 quadrupole couplings of various elements lay typically 10% from the measured ones, and within 25% four times in five, though small ones can be far off."}, "notes": ["The gradients are for atoms at rest. Vzz is the tensor's principal value of largest size."], "caution": "Some of these results are doubtful; see the notes after them.", "values": {"sites": {"Mg": {"Vzz_1e21_V_per_m2": 0.0}, "Rh": {"Vzz_1e21_V_per_m2": 0.41, "asymmetry": 0.0, "Vzz_axis": "along ⟨100⟩ (towards a neighbouring C)"}, "C": {"Vzz_1e21_V_per_m2": 0.0}}}, "structure": {"cell": {"a": 4.035}, "sites": [["Mg", "1a", 0, 0, 0], ["Rh", "3c", 0, 0.5, 0.5], ["C", "1b", 0.5, 0.5, 0.5]], "relaxed_in": "r²SCAN", "starting_structure": "a calculated one, made by putting other elements into a structure from the Materials Project or the Crystallography Open Database and relaxing it with the learned potential PET-OMat"}, "ground_state": {"method": "r²SCAN", "program": "dft", "energy_above_hull_meV_per_atom": 0, "magnetic_order": "none"}, "notes_on_the_results": {"notes": ["At Rh, a coarser mesh of k-points changes the gradient by 12%.", "Among the atoms of Rh, Vzz lies along 3 different directions.", "By Löwdin's projections, Rh's d orbitals hold 8.33 electrons, and dxy + dx²−y² − (dxz + dyz)/2 − dz² is +0.60, with z along the axis of Vzz. These counts move charge from anions to cations, so they compare only between sites with like neighbours, and to about 0.03 electron. A positive imbalance makes Vzz more positive, but uneven p orbitals, which aren't counted, often outweigh it."]}, "run_times": {"this_property": ["r²SCAN single point with electric field gradients, 2 runs (5 atoms): 7 s (2,916 k-points) and 11 s (6,912 k-points) on 4 vCPUs (AMD EPYC).", "r²SCAN single point (5 atoms, 1,372 k-points): 8 s on 4 vCPUs (AMD EPYC).", "Together these used 1.7 vCPU-minutes."]}}